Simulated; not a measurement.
{"formula": "C18H15IO", "space_group": "P2_1", "property": "orbital make-up of the electronic states", "method": {"name": "r²SCAN+rVV10, with Löwdin's projections of the states", "program": "our DFT code", "known_error": "In our tests on 61 crystals, our DFT code and VASP agreed within 0.05 eV on a centre and 1 point on a share nine times in ten, but another choice of orbitals often changes a share by 10 to 60% of itself, and typically moves a centre by 0.1 eV, or by 0.3 for an early metal's d and 0.7 for a metal's p."}, "notes": ["Our DFT code projects the states on free atoms' orbitals, made orthogonal by Löwdin's method, and our own script averages over energy, so counts and shares are approximate.", "A shell's centre is the mean energy of the middle 80% of its filled states, over all its element's atoms, and its marks are the means around their 10% and 90% points. Its count includes its share of the bonds, so a formally empty shell has one too.", "What a shell has below the lowest energy that is counted, as in the 2s bands of N, O and F, is left out, so its count can be short.", "Energies are from the valence-band top, and states are counted down to −12 eV. A shell may have gaps between its marks, so its centre is a mean and needn't be a level. Weight in a distant band can pull a mark far out, and the centre too.", "The shares of the highest filled and the lowest empty state are means over any states that are degenerate with them. Those within 0.3 eV can differ, since a flatter band nearby can outweigh that state.", "The rest of the states lies in shells that aren't named, such as most elements' outer s, or in no orbital, as between the atoms.", "These states are calculated without spin–orbit coupling, which would split I 5p.", "The remaining notes are on the crystal's structure and ground state.", "In a crystal of molecules, the gap in r²SCAN+rVV10 was typically 35 to 45% narrower than by G₀W₀ in our tests."], "structure": {"cell": {"a": 8.12, "b": 9.721, "c": 9.101, "beta": 101.74}, "sites": [["C", "2a", 0.0249, 0, 0.4435], ["C", "2a", 0.0394, 0.8817, 0.3619], ["C", "2a", 0.0442, 0.3031, 0.2411], ["C", "2a", 0.0578, 0.3809, 0.0988], ["C", "2a", 0.1596, 0.0448, 0.5532], ["C", "2a", 0.1899, 0.806, 0.3892], ["C", "2a", 0.2047, 0.6854, 0.3045], ["C", "2a", 0.2138, 0.5839, 0.2294], ["C", "2a", 0.2272, 0.4602, 0.1407], ["C", "2a", 0.2282, 0.2935, 0.3248], ["C", "2a", 0.3041, 0.4873, 0.0047], ["C", "2a", 0.3096, 0.971, 0.5808], ["C", "2a", 0.3204, 0.6197, 0.952], ["C", "2a", 0.3251, 0.8525, 0.4996], ["C", "2a", 0.3543, 0.3755, 0.9279], ["C", "2a", 0.382, 0.6407, 0.8218], ["C", "2a", 0.416, 0.3963, 0.7982], ["C", "2a", 0.4284, 0.5291, 0.7437], ["H", "2a", 0.0113, 0.702, 0.7869], ["H", "2a", 0.0321, 0.8582, 0.6928], ["H", "2a", 0.0652, 0.3475, 0.7242], ["H", "2a", 0.067, 0.3107, 0.0076], ["H", "2a", 0.0926, 0.5568, 0.578], ["H", "2a", 0.147, 0.1364, 0.6179], ["H", "2a", 0.2472, 0.3463, 0.4335], ["H", "2a", 0.273, 0.1879, 0.3415], ["H", "2a", 0.2852, 0.7072, 0.0128], ["H", "2a", 0.3468, 0.2723, 0.9709], ["H", "2a", 0.3946, 0.7446, 0.7828], ["H", "2a", 0.415, 1.004, 0.6669], ["H", "2a", 0.4416, 0.7946, 0.5217], ["H", "2a", 0.4569, 0.3087, 0.7407], ["H", "2a", 0.4759, 0.5447, 0.6418], ["O", "2a", 0.3283, 0.3582, 0.2309], ["I", "2a", 0.1595, 0.0034, 0.993]], "relaxed_in": "r²SCAN+rVV10", "starting_structure": "a measured one from the Crystallography Open Database"}, "values": {"filled_shells": {"C 2p": {"electrons_per_atom": 2.9, "centre_eV": -4.36, "lower_mark_eV": -9.2, "upper_mark_eV": -0.7}, "H 1s": {"electrons_per_atom": 0.7, "centre_eV": -5.3, "lower_mark_eV": -9.5, "upper_mark_eV": -2.5}, "O 2p": {"electrons_per_atom": 4.4, "centre_eV": -3.52, "lower_mark_eV": -8.1, "upper_mark_eV": -0.7}, "I 5p": {"electrons_per_atom": 5.0, "centre_eV": -0.98, "lower_mark_eV": -3.6, "upper_mark_eV": -0.2}}, "shares_within_0.3_eV_of_the_valence_band_top_percent": {"C 2p": 59, "I 5p": 36, "O 2p": 4, "H 1s": 1, "the rest": 1}, "shares_within_0.3_eV_of_the_conduction_band_bottom_percent": {"C 2p": 85, "I 5p": 5, "H 1s": 1, "O 2p": 1, "the rest": 8}, "shares_of_the_highest_filled_state_percent": {"C 2p": 76, "I 5p": 20, "O 2p": 2, "H 1s": 1, "the rest": 1}, "shares_of_the_lowest_empty_state_percent": {"C 2p": 90, "I 5p": 1, "H 1s": 1, "O 2p": 1, "the rest": 7}}, "ground_state": {"method": "r²SCAN+rVV10", "program": "our DFT code", "energy_above_hull_meV_per_atom": 234, "magnetic_order": "none"}, "run_times": {"this_property": ["Our DFT code, r²SCAN+rVV10 single point with density of states (70 atoms, 36 k-points, 294-point k-mesh for the density of states): 2.8 min on 16 vCPUs (AMD EPYC)."]}}